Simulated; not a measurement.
{"property": "binding of a point defect to a dislocation", "host": "SiC", "host_structure": "4H", "dislocation": "basal 30° Shockley partial", "burgers_vector": "1/3⟨1-100⟩, 1.78 Å long", "line": "⟨11-20⟩", "glide_plane": "(0001)", "core": "C core", "form": "glide set, with its core atoms paired along the line", "defect": "Si in place of C", "series": ["Substitutes for C, and its vacancy, at the basal 30° Shockley partial (C core) in 4H-SiC, by defect", "Si in place of C at the dislocations of 4H-SiC, by dislocation"], "definition": "The defect's energy in the perfect crystal less that at its best place found at the core, each over the same cell without it, so that a positive value means attraction. The defect is defined by the atoms added and removed, and may take any shape. The main value has the Fermi level at the middle of each method's own gap, and on each side the charge that HSE06 makes stable there, among those found. The cores' own bands keep their filling.", "cell": "A periodic cell of 896 atoms, 12.3 Å long along the line, has two straight dislocations of opposite sign, joined by a ribbon of single Shockley stacking fault. Each lies 17 Å from the nearest other, and the cell was strained to cancel its mean stress, except along the line. The two cores are chemically unlike. One dislocation takes the defect.", "method": "Plane-wave PAW DFT in our DFT code, at 0 K, with no vibrations or spin–orbit coupling. Every run has a cutoff of 330 eV (the middle of its fade, and below the program's default for many elements) and Gaussian smearing of 0.01 eV. r²SCAN relaxed the structures, at its own lattice. The values in HSE06 and a dielectric-dependent r²SCAN hybrid (15.1% exact exchange, which is 1/ε∞ in r²SCAN) are single points on those. Each supercell's energy follows our DFT code's search for lower electronic states, magnetic ones included. The reference is a perfect supercell of 896 atoms with the same length along the line. Forces are under 0.02 eV/Å, at the k-point (¼, ¼, ¼). Charged cells have Kumagai and Oba's correction, with r²SCAN's static permittivity (a mean of 10.0), and the two cells are aligned by the potential at the atoms farthest from the cores. A charge counts only where our own test finds its carriers bound to the defect, and not spread through the cell or along a core. A carrier that only a hybrid's own relaxation would trap is missed.", "search": "At the core the learned potential PET-MAD made 62 relaxations, from unlike sites and from random leaps. At each charge of the main search another learned potential relaxed 40 starts. DFT relaxed 22 structures: the lowest of those and some sites picked for their strain or bonding, and at other charges its own lowest and some with a bond opened. The perfect crystal was searched likewise, with 10 in DFT.", "known_errors": "This kind of calculation missed its small check against measurements. In Si, r²SCAN binds neutral O 44% and neutral B 90% more strongly than measured, and neutral Au 53% more weakly, though measurements average over sites. A weaker check of sites, mostly against images of nitride alloys, passed with 9 of 10: in eight cases in GaN, AlN and diamond (four from one experiment) r²SCAN puts the solute on the observed side of the core, as its size alone would, and in GaN it picks the dislocation that gathers more Al, but not the one that gathers more Mg. Binding energies in other hosts, and the charge levels, are unchecked. In 15 repeats, a cell with 1.8 times the atoms changed r²SCAN's binding by 0.025 eV (3%) on average, and by up to 0.08 eV (20%) for a charged dopant in GaAs. In 5, a longer line changed it by 0.016 eV (1%) on average. In 29 random cases, two searches from different seeds, one twice as wide and neither with exchanges of atoms, gave main values within 0.05 eV in 25. For a vacancy and an interstitial in SiC they differed by 0.6 and 0.7 eV (19 and 66%). In 6 cases the energy at some charge differed by over 0.1 eV, so the other charges and the levels are less sure. On 67 bindings in 14 semiconductors, r²SCAN in VASP differed by 0.024 eV (2%) on average, and at most by 0.18 eV (43%), for Cu in InP. That leaves out five in which VASP ended in another spin state, and those in which it gave no value. In 58 tests of r²SCAN, PBEsol and RPBE on small cells, these settings gave forces within 0.5% of those at 600 eV with the default cores.", "charge": {"at_the_core": 0, "in_the_perfect_crystal": 0}, "binding_energy_eV": {"r²SCAN": 2.28, "HSE06": 2.25, "dielectric-dependent r²SCAN hybrid": 2.32}, "agreement": "All find attraction. They span 0.07 eV, or 3% of their mean size.", "by_charge": {"+2": {"r²SCAN at the core": "2 C + 3 Si at 1.87–2.33 Å, 0.0 μB", "r²SCAN in the perfect crystal": "leaves holes in a band"}, "+1": {"r²SCAN at the core": "1 C + 3 Si at 1.89–2.26 Å, 1.0 μB", "r²SCAN in the perfect crystal": "4 Si at 2.16–2.21 Å, 1.0 μB", "binding_eV": {"r²SCAN": 2.77, "HSE06": 2.82}}, "0": {"r²SCAN at the core": "1 C + 3 Si at 1.93–2.20 Å, 0.0 μB", "r²SCAN in the perfect crystal": "4 Si at 2.15 Å, 0.0 μB", "binding_eV": {"r²SCAN": 2.28, "HSE06": 2.25}}, "−1": {"r²SCAN at the core": "1 C + 3 Si at 1.94–2.20 Å, 1.0 μB", "r²SCAN in the perfect crystal": "not calculated"}, "−2": {"r²SCAN at the core": "1 C + 3 Si at 1.93–2.19 Å, 0.0 μB, but not stable while the clean core is neutral, so the core itself may hold these carriers", "r²SCAN in the perfect crystal": "leaves electrons in a band"}}, "charge_levels": {"about": "Transitions between the charges that count, in eV above the perfect crystal's valence edge, so with no shallow, hydrogen-like ones. HSE06 has only the charges that r²SCAN makes stable in or near its gap, at the core or in the crystal. The core's are given only within the window in which the clean core stays neutral, as judged by the clean array's bands and by opening a bond to trap two carriers. Here it's narrowed by a deeper trap, which separate runs found by relaxing a guest's charged form without the guest.", "r²SCAN": {"crystal's_gap": 2.61, "in_the_perfect_crystal": {"+1/0": 0.07}, "window": [0.44, 1.7], "at_the_core": {"+1/0": 0.56, "0/−1": 1.56}, "binding_eV_with_the_Fermi_level_at_the_window's_ends": [2.4, 2.41]}, "HSE06": {"crystal's_gap": 3.14, "in_the_perfect_crystal": {"+1/0": 0.29}, "window": [0.46, 2.39], "at_the_core": {"+2/+1": 0.58, "+1/0": 0.86, "0/−1": 2.29}, "binding_eV_with_the_Fermi_level_at_the_window's_ends": [2.76, 2.35]}}, "by_place": {"about": "r²SCAN's binding at each unlike place that it relaxed, with the charge 0 there and in the perfect crystal. The crystal has hexagonal and cubic sites, and the reference is the lower, so a place of the other sort includes their difference.", "columns": ["x from the core's middle (Å)", "y", "the clean site's volume (% over the crystal's)", "nearest atoms", "binding (eV)"], "rows": [[0.0, -0.4, -4.3, "1 C + 3 Si at 1.93–2.20 Å", 2.28], [0.0, -0.4, -3.6, "1 C + 3 Si at 1.93–2.20 Å", 2.27], [1.3, 2.1, 6.9, "4 Si at 2.17–2.19 Å", 1.17], [-8.5, 9.8, -0.5, "4 Si at 2.15–2.16 Å", 0.12, "between the dislocations"], [2.6, -0.4, -5.3, "4 Si at 2.10–2.17 Å", -0.37]]}, "structures_in_r²SCAN": {"about": "Of the main states. Atoms are given in Å from the guest, with z along the line, and at the core y normal to (0001). The crystal's nearest neighbours are 1.89 Å apart. A Löwdin charge depends on its basis, and suits only a comparison of the two places.", "clean_core": {"period_ang": 6.16, "in_6.16_ang_of_line": {"rings_of_3_4_5_or_7_atoms": {"5": 3}, "atoms_without_their_four_usual_neighbours": {"C bonded to 1 C and 3 Si": 2}}, "shortest_and_longest_bonds_ang": {"Si–C": [1.81, 1.98], "C–C": [1.74, 1.74]}, "least_and_greatest_bond_angle_deg": [89, 128]}, "at_the_core": {"ang_from_the_core's_middle": 0.5, "side": "the extra half-plane's (compressed)", "clean_site's_Voronoi_volume_percent_over_the_crystal's": -4.3, "clean_site's_neighbours": {"C": 1, "Si": 3}, "electron's_potential_energy_at_the_clean_site_over_the_far_atoms'_eV": -0.56, "nearest_atoms": "1 C + 3 Si at 1.93–2.20 Å", "ang_off_its_site": 0.14, "host_atoms_that_moved_over_0.3_bonds": 0, "Lowdin_charge_e": 0.2, "moment_added_to_the_cell_muB": 0.0, "atoms": ["Si 0.00 0.00 0.00", "C 0.02 -0.04 -1.92", "Si 1.91 0.82 0.45", "Si 0.02 -2.05 0.77", "Si -1.71 0.82 1.10", "C -2.59 0.10 -0.50", "Si -1.63 0.72 -2.01", "C 0.96 -2.58 -0.79", "C 2.69 0.10 -1.09", "Si 0.03 -1.88 -2.24", "C 1.48 2.67 0.18", "Si 1.62 0.72 -2.55", "C -1.77 -2.52 0.93", "Si -0.41 3.19 -0.07", "Si -2.60 -1.81 -0.57", "C 2.53 0.11 2.10", "C -1.42 2.66 1.41", "Si 2.67 -1.80 -0.91", "C -1.40 2.59 -1.69"]}, "in_the_perfect_crystal": {"nearest_atoms": "4 Si at 2.15 Å", "ang_off_its_site": 0.02, "host_atoms_that_moved_over_0.3_bonds": 0, "Lowdin_charge_e": -0.21, "moment_added_to_the_cell_muB": 0.0, "relaxation_volume_from_the_cell's_pressure_ang3": 15.7, "atoms": ["Si 0.00 0.00 0.00", "Si -1.02 0.74 1.74", "Si -1.02 0.74 -1.74", "Si 0.00 -2.15 0.00", "Si 2.02 0.74 0.00", "C 0.91 -2.56 1.58", "C 0.91 -2.56 -1.58", "C 0.00 0.02 -3.15", "C 0.00 0.02 3.15", "C -1.83 -2.56 0.00", "Si 0.00 3.16 0.00", "C 2.74 0.02 -1.58", "C 2.74 0.02 1.58", "C -2.74 0.02 -1.58", "C -2.74 0.02 1.58", "C 1.82 2.61 0.00", "C -0.92 2.61 1.58", "C -0.92 2.61 -1.58"]}}, "run_times": ["r²SCAN relaxation of the host alone in the dipole's cell, with a search for lower electronic states, in our DFT code (896 atoms): 552 s on 32 vCPUs (AMD EPYC).", "a search of a defect's sites and shapes, with the learned potential PET-MAD, 2 runs (896 atoms): 353 to 399 s each on 16 vCPUs (AMD EPYC).", "r²SCAN relaxation of the defect in the dipole's cell, with a search for lower electronic states, in our DFT code, 22 runs (896 atoms): 32 to 125 s each on one H100.", "relaxations with a learned potential, and not DFT, 9 runs (896 atoms): 8 to 20 s each on one shared H100.", "r²SCAN relaxation of the host after the guest has left, in the dipole's cell, with a search for lower electronic states, in our DFT code, 2 runs (896 atoms): 40 to 46 s each on one H100.", "HSE06 single point of the defect in the dipole's cell, with a search for lower electronic states, in our DFT code, 5 runs (896 atoms): 64 to 67 s each on one H100.", "HSE06 single point of the host alone in the dipole's cell, with a search for lower electronic states, in our DFT code (896 atoms): 57 s on one H200.", "r²SCAN relaxation of carriers that the clean core traps, in the dipole's cell, with a search for lower electronic states, in our DFT code, 2 runs (896 atoms): 652 to 792 s each on 32 vCPUs (AMD EPYC).", "HSE06 single point of carriers that the clean core traps, in the dipole's cell, with a search for lower electronic states, in our DFT code (896 atoms): 57 s on one H200.", "dielectric-dependent r²SCAN hybrid single point of the defect in the dipole's cell, with a search for lower electronic states, in our DFT code (896 atoms): 88 s on one H100.", "dielectric-dependent r²SCAN hybrid single point of the host alone in the dipole's cell, with a search for lower electronic states, in our DFT code (896 atoms): 78 s on one H200.", "r²SCAN relaxation of the host alone in the perfect supercell, with a search for lower electronic states, in our DFT code (896 atoms): 455 s on 32 vCPUs (AMD EPYC).", "r²SCAN relaxation of the defect in the perfect supercell, with a search for lower electronic states, in our DFT code, 10 runs (896 atoms): 30 to 214 s each on one H100.", "HSE06 single point of the defect in the perfect supercell, with a search for lower electronic states, in our DFT code, 2 runs (896 atoms): 68 to 79 s each on one H100.", "HSE06 single point of the host alone in the perfect supercell, with a search for lower electronic states, in our DFT code (896 atoms): 61 s on one H200.", "dielectric-dependent r²SCAN hybrid single point of the defect in the perfect supercell, with a search for lower electronic states, in our DFT code (896 atoms): 86 s on one H100.", "dielectric-dependent r²SCAN hybrid single point of the host alone in the perfect supercell, with a search for lower electronic states, in our DFT code (896 atoms): 88 s on one H100."]}